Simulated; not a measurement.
{"formula": "RbCe(CO3)2", "space_group": "C2/c", "property": "relaxed structure and formation energy", "method": {"name": "r²SCAN+U (U = 1 eV on Ce)", "program": "dft", "known_error": "On oxides and halides of Ce and uranium in our tests, it missed measured formation enthalpies by 0.04 eV per atom on average."}, "notes": ["A learned potential took the relaxation's first steps, and DFT finished it. No distortion of lower symmetry was looked for, except any that an order of spins or orbitals brings, so the crystal may be unstable against one.", "The hull is built from a list of measured and predicted phases of these elements, in the same method. Most of those were relaxed by a learned potential and then loosely by DFT, which in a few left the potential's cell as it was.", "The energies of the metals with a U, and of O₂, F₂ and Cl₂, each have a shift that is fitted to measured formation enthalpies.", "A label such as O1 counts that element's sites, in the structure's order.", "The formation energy is relative to bcc Rb, Ce's fitted energy, graphite and O₂'s fitted energy.", "Our list of phases has no other structure of this formula, so none was compared.", "The electrons with a U may settle in several states, and this is the lowest that a search found in this cell. The moment on Ce is the spin alone, without the orbital moment, which opposes the spin and is usually larger.", "In our tests on UO₂, CeO₂ and CeF₃, the gap in r²SCAN+U was about 1 to 3 eV too narrow (against the measured gaps in Chen and Kaltsoyannis, J. Phys. Chem. C 126, 11426, 2022; Lukens et al., Chemical Science, 2023; and Itoh et al., Journal of Luminescence, 2009).", "r²SCAN+U can choose the wrong magnetic order, or give one to a crystal that really has none."], "caution": "Some of these results are doubtful; see the notes after them.", "structure": {"cell": {"a": 8.904, "b": 9.865, "c": 7.226, "beta": 111.42}, "sites": [["Rb", "4e", 0, 0.1224, 0.25], ["Ce", "4e", 0, 0.6045, 0.25], ["C", "8f", 0.2304, 0.3821, 0.2591], ["O", "8f", 0.0909, 0.3846, 0.1129], ["O", "8f", 0.1744, 0.2179, 0.7186], ["O", "8f", 0.2355, 0.0178, 0.6198]], "relaxed_in": "r²SCAN+U (U = 1 eV on Ce)", "before_relaxation": {"source": "a calculated one from the Alexandria database", "space_group": "C2/c", "cell": {"a": 8.952, "b": 9.938, "c": 7.36, "beta": 111.28}, "sites": [["Rb", "4e", 0, 0.1195, 0.25], ["Ce", "4e", 0, 0.6011, 0.25], ["C", "8f", 0.2294, 0.3791, 0.2522], ["O", "8f", 0.0891, 0.3838, 0.1079], ["O", "8f", 0.1756, 0.221, 0.729], ["O", "8f", 0.2362, 0.022, 0.6248]]}}, "values": {"formation_energy_eV_per_atom": -2.393, "energy_above_hull_meV_per_atom": 0, "band_gap_eV": 2.06, "gap_is_direct": true, "least_direct_gap_eV": 2.06, "density_g_per_cm3": 3.88, "volume_Å3_per_atom": 14.77, "magnetic_order": "ferromagnetic", "kind_of_order_is_decided_in_this_method": false, "net_moment_μB_per_formula_unit": 1.0, "dimensions_of_bonding": 3, "is_polar": false, "nearest_neighbours_Å": {"C–O": 1.27, "Ce–O": 2.41, "Rb–O": 2.92}, "neighbours": {"Rb": "10 O at 2.92 to 3.31 Å [2 more O at 3.74 Å]", "Ce": "8 O at 2.41 to 2.63 Å", "C": "3 O (1 at 1.27, 1 at 1.28 and 1 at 1.30 Å)", "O1": "1 C at 1.30 Å, 2 Ce at 2.45 and 2.63 Å and 1 Rb at 2.99 Å", "O2": "1 C at 1.27 Å, 1 Ce at 2.41 Å and 2 Rb at 3.23 and 3.31 Å", "O3": "1 C at 1.28 Å, 1 Ce at 2.50 Å and 2 Rb at 2.92 and 2.94 Å"}, "shortest_distances_of_other_pairs_Å": {"Rb–C": 3.27}, "lowest_mixture_of_other_formulas": [{"formula": "Ce2(CO3)3", "space_group": "I2_13", "share_of_atoms": 0.7, "formation_energy_eV_per_atom": -2.525, "structure_is_by_analogy": true}, {"formula": "Rb2CO3", "space_group": "P2_1/c", "share_of_atoms": 0.3, "formation_energy_eV_per_atom": -1.959, "structure_is_from": "the Materials Project"}], "energy_above_that_mixture_meV_per_atom": -37}, "notes_on_the_results": {"notes": ["The lowest orders that were compared lie within 1 meV per magnetic atom of each other, so in this method the crystal would order only below about 10 K, if at all, unless other pairs of spins couple more strongly.", "Through its 8 O, Ce shares edges with 2 Ce and 2 C, and corners with 4 C. Through its 3 O, C shares an edge with 1 Ce, and corners with 2 Ce. That count leaves out Rb.", "The relaxed crystal is itself among the listed phases, one built by analogy with a form of RbSmC₂O₆.", "The magnetic order is undecided, since the lowest states are too close to rank with confidence.", "Occupations of the f shells' natural orbitals, out of 1 for each spin, with U = 1 eV on Ce: Ce, majority 1.00, 0.03 × 2, 0.02, 0.01 × 3 and minority 0.03, 0.02, 0.01 × 4, 0.00.", "The band gap is direct, at Γ. Both edges of the gap belong to the majority spin. The conduction bands are as low at a point near k = (0.36, 0, −0.52), to within 0.01 eV. Here k is in the reciprocal axes of the conventional cell."]}, "run_times": {"relaxation_and_ground_state": ["The learned potential PET-MAD, first guess at the structure, which DFT may not use (20 atoms): 15 s on 4 vCPUs (AMD EPYC).", "r²SCAN+U single point, 7 runs (20 atoms): from 24 s (18 k-points, spin-polarised, light settings) to 1.9 min (36 k-points, spin-polarised) on 4 vCPUs (Intel Xeon), summing to 5.5 min.", "r²SCAN+U single point, 13 runs (spin-polarised): from 10 s (20 atoms, 48 k-points, light settings) to 50 s (40 atoms, 24 k-points, light settings) on 16 vCPUs, summing to 4.8 min.", "r²SCAN+U search for the lowest filling of the orbitals, 2 runs (20 atoms, 12 k-points, spin-polarised, light settings): 19 s to 2.5 min each on 4 vCPUs (Intel Xeon).", "r²SCAN+U relaxation (20 atoms, 36 k-points, spin-polarised, 9 steps): 57 s on 16 vCPUs (AMD EPYC).", "r²SCAN+U single point with band energies, 2 runs (20 atoms, 144 k-points, spin-polarised): 28 s (bands at 79 k-points) and 51 s (bands at 17 k-points) on 16 vCPUs.", "Together these used 2.5 vCPU-hours."]}}